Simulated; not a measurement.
{"formula": "Tb4Bi3", "space_group": "I-43d", "property": "surface energy and work function", "of": {"face": "(1 1 0)", "terminations": ["Bi, with Tb at 0.69 Å beneath it as cut", "Tb, with Bi at 0.14 Å beneath it as cut"]}, "method": {"name": "r²SCAN+rVV10 on a slab", "program": "our DFT code", "known_error": "In our r²SCAN tests on four faces of Fe and Ni, work functions were 0.25 to 1.0 eV too low, and Fe's mean surface energy matched measurement; other magnets' are untested."}, "notes": ["The slab was started in the crystal's magnetic order, and no other was tried at the face.", "The surface stress is rough: in our test on one face of a metal, it went from 0.8 to 1.9 N/m with the mesh and the thickness.", "The moments are sizes, for each element's outermost atoms, however deep those lie. Each is within a sphere whose radius is about 0.4 of its atom's shortest bond, so a change in that bond at the face changes the value by that alone.", "The cut breaks 19.4 Tb–Bi (3.14 to 3.34 Å) and 6.5 Tb–Tb (3.58 Å) bonds per nm², for the two new faces together.", "The slab's two sides differ, so its energy and stress are their means, and any pair of numbers is in the order of the terminations.", "The slab is bare and stoichiometric. A learned potential (PET-OMat) chose its cut and starting positions, from which r²SCAN+rVV10 relaxed it, with its middle held. A reconstruction may have been missed, and no other thickness was tried.", "The values leave out spin–orbit coupling.", "The remaining notes are on the crystal's structure and ground state.", "Tb is calculated as trivalent, with its 4f electrons held in the core, so their moment and levels are left out. Its PAW file is pslibrary's, regenerated with an added f projector that was set by agreement with VASP.", "The ground state's values with spin–orbit coupling are our DFT code's without it, plus the changes that VASP finds in r²SCAN, since our DFT code can't add it with our PAW files that hold 4f electrons in the core."], "caution": "The crystal's structure or ground state is in some doubt; see the notes after the results.", "values": {"mean_surface_energy_J_per_m2": 1.09, "work_function_eV": [3.85, 3.34], "mean_tensile_surface_stress_averaged_over_directions_N_per_m": 0.6, "outer_atoms_move_out_from_slab_middle_A": [{"Bi": -0.05}, {"Tb": -0.24}], "moment_within_spheres_of_topmost_atoms_μB": [{"Tb": 0.12}, {"Tb": 0.05}], "their_moment_within_spheres_in_the_crystal_μB": [{"Tb": 0.31}, {"Tb": 0.31}]}, "structure": {"cell": {"a": 9.352}, "sites": [["Tb", "16c", 0.0731, 0.0731, 0.0731], ["Bi", "12a", 0.375, 0, 0.25]], "relaxed_in": "r²SCAN+rVV10", "starting_structure": "a calculated one from the Materials Project", "slab": {"atoms": 28, "thickness_A": 13.2, "surface_cell": {"a": 8.1, "b": 8.1, "gamma": 109.5}}}, "ground_state": {"method": "r²SCAN+rVV10", "program": "our DFT code", "energy_above_hull_meV_per_atom": 43, "magnetic_order_without_4f_moments": "ferromagnetic"}, "notes_on_the_results": {"notes": ["Another cut of this face gives 1.09 J/m², as the mean of its two sides.", "Another cut of this face gives 1.12 J/m².", "The remaining notes are on the crystal's structure and ground state.", "DFT often gives a metal weak moments, outside its 4f shells, that the real one lacks, so this one's may not be real. In the real crystal, ordered 4f spins can induce such weak moments, and set their order."]}, "run_times": {"this_property": ["The learned potential PET-OMat, first guess at the structure, which DFT may not use (14 atoms): 11 s on 4 vCPUs (AMD EPYC).", "The learned potential PET-OMat, screening and relaxations of candidate slabs, 5 runs: from 50 s (at most 96 atoms, 1 face) to 2.2 min (at most 96 atoms, 7 faces) on 16 vCPUs (AMD EPYC), summing to 6.6 min.", "Our DFT code, r²SCAN+rVV10 relaxation in a fixed cell, 6 runs (spin-polarised, cell with vacuum, 5 steps): from 3.2 min (42 atoms, 16 k-points) to 12 min (56 atoms, 15 k-points) on 16 vCPUs (AMD EPYC), summing to 38 min.", "Our DFT code, r²SCAN+rVV10 relaxation in a fixed cell, 2 runs (84 atoms, spin-polarised, cell with vacuum): 22 min (9 k-points, 5 steps) and 26 min (8 k-points, 8 steps) on 32 vCPUs.", "Our DFT code, r²SCAN+rVV10 single point, 11 runs (spin-polarised): from 3.1 min (14 atoms, 490 k-points) to 27 min (56 atoms, 28 k-points, cell with vacuum) on 16 vCPUs (AMD EPYC), summing to 1.8 h.", "Our DFT code, r²SCAN+rVV10 single point, 3 runs (spin-polarised): from 6.3 min (28 atoms, 340 k-points) to 42 min (84 atoms, 20 k-points, cell with vacuum) on 32 vCPUs, summing to 66 min.", "Together these used 102 vCPU-hours.", "These runs were for 8 cuts of its faces together."]}}